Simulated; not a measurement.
{"formula": "MgCd3S4", "space_group": "P-43m", "property": "Seebeck coefficient against doping and temperature", "of": {"carriers": "electrons"}, "method": {"name": "Boltzmann equation at a constant relaxation time, on r²SCAN's bands with spin–orbit coupling and without rVV10", "program": "The DFT code and BoltzTraP2 26.3.1"}, "notes": ["BoltzTraP2 interpolated the bands from 110 k-points that symmetry leaves distinct, and misses further points near the edges by about 1 meV.", "Each mass is that of one parabolic band with as many electrons and the same conductivity or Seebeck coefficient.", "While one sign of carrier conducts, the coefficient depends on how the relaxation time changes with energy, and not on its length. The second set of values has scattering in proportion to the density of states, which in doped crystals missed measurements by more, nearly always falling short, and sometimes had the wrong sign.", "The highest power factor is sought among the dopings of 10¹⁷ to 10²¹ per cm³ that give the coefficient the carriers' own sign, and leave the Fermi level within 0.5 eV of the gap.", "Doping only moves the Fermi level in the static crystal's bands, which is crude at 10²¹ per cm³. Phonon drag and polarons are left out, and whether the crystal can be so doped or so heated isn't calculated.", "The remaining notes are on the crystal's structure and ground state.", "The gap in r²SCAN+rVV10 is typically 20 to 30% too narrow, by our tests."], "caution": "Some of these results are doubtful; see the notes after them.", "structure": {"cell": {"a": 5.798}, "sites": [["Mg", "1a", 0, 0, 0], ["Cd", "3c", 0, 0.5, 0.5], ["S", "4e", 0.2435, 0.2435, 0.2435]], "relaxed_in": "r²SCAN+rVV10", "starting_structure": "a calculated one from the Alexandria database"}, "values": {"net_doping_per_cm3": [1e+18, 1e+19, 1e+20, 1e+21], "seebeck_coefficient_microvolt_per_K": {"300 K": [-290, -119, -32, null], "600 K": [-381, -194, -63, null], "900 K": [-436, -244, -92, null]}, "seebeck_coefficient_with_scattering_by_density_of_states_microvolt_per_K": {"300 K": [-240, -82, -13, null], "600 K": [-328, -145, -29, null], "900 K": [-380, -190, -47, null]}, "conductivity_over_relaxation_time_1e18_per_ohm_m_s": {"300 K": [0.13, 1.3, 10, null], "600 K": [0.13, 1.2, 10, null], "900 K": [0.12, 1.2, 10, null]}, "fermi_level_above_the_conduction_band_bottom_eV": {"300 K": [-0.02, 0.07, 0.33, null], "600 K": [-0.1, 0.04, 0.33, null], "900 K": [-0.2, 0.0, 0.31, null]}, "conductivity_mass_in_electron_masses": {"300 K": [0.21, 0.22, 0.27, null], "600 K": [0.23, 0.23, 0.28, null], "900 K": [0.24, 0.24, 0.28, null]}, "seebeck_mass_in_electron_masses": {"300 K": [0.2, 0.21, 0.23, null], "600 K": [0.21, 0.21, 0.23, null], "900 K": [0.21, 0.22, 0.23, null]}, "highest_power_factor_over_relaxation_time_1e10_W_per_m_K2_s": {"300 K": 1.8, "600 K": 5.0, "900 K": 9.0}, "doping_at_that_power_factor_per_cm3": {"300 K": 8e+18, "600 K": 2e+19, "900 K": 4e+19}, "seebeck_coefficient_at_that_power_factor_microvolt_per_K": {"300 K": -133, "600 K": -132, "900 K": -136}, "gap_of_these_bands_eV": 2.13}, "ground_state": {"method": "r²SCAN+rVV10", "program": "dft", "energy_above_hull_meV_per_atom": 17, "magnetic_order": "none"}, "notes_on_the_results": {"notes": ["The bands have a gap of 2.13 eV, against a gap of 2.15 eV without spin–orbit coupling.", "Within 0.3 eV of their bottom, the conduction bands have minima at Γ (one valley).", "A null Seebeck coefficient at one doping is where the Fermi level would lie over 0.5 eV beyond the gap, which wasn't calculated."], "on_the_method": {"known_error": "In our only tests with gaps over 1 eV in r²SCAN, on three oxides and TiCoSb, whose gaps reach 2.2 eV, it fell short of all 14 measured coefficients, typically by a third."}}, "run_times": {"this_property": ["r²SCAN single point, 2 runs (8 atoms): 6 s (54 k-points) and 8 s (256 k-points) on 4 vCPUs (AMD EPYC).", "r²SCAN single point with band energies, 2 runs (8 atoms, 54 k-points): 7 s (bands at 2 k-points) and 9 s (bands at 19 k-points) on 4 vCPUs (AMD EPYC).", "r²SCAN+SOC single point with band energies (8 atoms, 54 k-points, bands at 19 k-points): 26 s on 4 vCPUs (AMD EPYC).", "r²SCAN+SOC single point with band energies, 2 runs (8 atoms, 54 k-points): 14 s (bands at 44 k-points) and 18 s (bands at 67 k-points) on 16 vCPUs (AMD EPYC).", "BoltzTraP2, band interpolation and Boltzmann transport (8 atoms, 18 bands, 110 irreducible k-points): 7 s on 4 vCPUs (AMD EPYC).", "BoltzTraP2, band interpolation and search for valleys (8 atoms, 18 bands, 110 irreducible k-points): 3 s on 4 vCPUs (AMD EPYC).", "Together these used 13 vCPU-minutes."]}}